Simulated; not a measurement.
{"formula": "La2Ni8RhAl", "space_group": "Cmmm", "property": "relaxed structure and formation energy", "method": {"name": "r²SCAN", "program": "dft", "known_error": "On magnetic metals in our tests, it missed measured formation enthalpies by 0.08 eV per atom and volumes by 2% on average. Its competing phases and elements may have used any of our builds. Put on one zero, their energies agreed within 0.13 meV per atom in nine of ten, but about one magnetic run in fifty ended in another state."}, "notes": ["A learned potential took the relaxation's first steps, and DFT finished it. No distortion of lower symmetry was looked for, except any that an order of spins or orbitals brings, so the crystal may be unstable against one.", "The hull is built from a list of measured and predicted phases of these elements, in the same method. Most of those were relaxed by a learned potential and then loosely by DFT, which in a few left the potential's cell as it was.", "In our tests the cohesive energies of 22 transition metals missed by 0.4 eV per atom on average, and a compound carries its elements' errors in proportion.", "The states at the Fermi level are averaged over about 0.1 eV.", "A label such as Ni1 counts that element's sites, in the structure's order.", "The formation energy is relative to double hcp La, ferromagnetic fcc Ni, fcc Rh and fcc Al.", "Our list of phases has no other structure of this formula, so none was compared."], "caution": "Some of these results are doubtful; see the notes after them.", "structure": {"cell": {"a": 5.001, "b": 8.756, "c": 8.046}, "sites": [["La", "4k", 0, 0, 0.2339], ["Ni", "4e", 0.25, 0.25, 0], ["Ni", "4f", 0.25, 0.25, 0.5], ["Ni", "8n", 0, 0.3243, 0.2536], ["Rh", "2b", 0.5, 0, 0], ["Al", "2c", 0.5, 0, 0.5]], "relaxed_in": "r²SCAN", "before_relaxation": {"source": "a calculated one, made by putting other elements into a structure from the Materials Project or the Crystallography Open Database and relaxing it with the learned potential PET-OMat", "space_group": "Cmmm", "cell": {"a": 5.066, "b": 8.746, "c": 8.057}, "sites": [["La", "4k", 0, 0, 0.2361], ["Ni", "4e", 0.25, 0.25, 0], ["Ni", "4f", 0.25, 0.25, 0.5], ["Ni", "8n", 0, 0.329, 0.2536], ["Rh", "2b", 0.5, 0, 0], ["Al", "2c", 0.5, 0, 0.5]]}}, "values": {"formation_energy_eV_per_atom": -0.351, "energy_above_hull_meV_per_atom": 51, "cohesive_energy_eV_per_atom": 4.86, "band_gap_eV": 0.0, "states_at_fermi_level_per_eV_per_atom": 0.7, "unenhanced_sommerfeld_coefficient_mJ_per_K2_per_mol_of_atoms": 1.66, "density_g_per_cm3": 8.27, "volume_Å3_per_atom": 14.68, "magnetic_order": "ferromagnetic", "kind_of_order_is_decided_in_this_method": true, "net_moment_μB_per_formula_unit": 2.07, "dimensions_of_bonding": 3, "is_polar": false, "nearest_neighbours_Å": {"Ni–Ni": 2.43, "Ni–Al": 2.51, "Ni–Rh": 2.52, "La–Ni": 2.84}, "neighbours": {"La": "14 Ni at 2.84 to 3.31 Å, 2 Rh at 3.13 Å, 2 Al at 3.29 Å and 1 La at 3.76 Å", "Ni1": "6 Ni (4 at 2.48 and 2 at 2.50 Å), 2 Rh at 2.52 Å and 4 La at 3.15 Å [icosahedron]", "Ni2": "6 Ni (4 at 2.43 and 2 at 2.50 Å), 2 Al at 2.52 Å and 4 La at 3.31 Å [icosahedron]", "Ni3": "7 Ni (4 at 2.43 to 2.48 and 3 at 2.82 to 3.08 Å), 1 Al at 2.51 Å, 1 Rh at 2.56 Å and 3 La (1 at 2.84 and 2 at 2.94 Å)", "Rh": "8 Ni (4 at 2.52 and 4 at 2.56 Å) and 4 La at 3.13 Å [icosahedron]", "Al": "8 Ni (4 at 2.51 and 4 at 2.52 Å) and 4 La at 3.29 Å [distorted icosahedron]"}, "lowest_mixture_of_other_formulas": [{"formula": "La5Ni19", "space_group": "R-3m", "share_of_atoms": 0.667, "formation_energy_eV_per_atom": -0.252, "structure_is_by_analogy": true}, {"formula": "RhAl", "space_group": "Pm-3m", "share_of_atoms": 0.167, "formation_energy_eV_per_atom": -1.167, "structure_is_from": "the Materials Project"}, {"formula": "LaNi5", "space_group": "P6/mmm", "share_of_atoms": 0.167, "formation_energy_eV_per_atom": -0.235, "structure_is_from": "the Materials Project"}], "energy_above_that_mixture_meV_per_atom": 51}, "notes_on_the_results": {"notes": ["DFT often gives a metal weak moments that the real one lacks, so this one's may not be real."]}, "run_times": {"relaxation_and_ground_state": ["The learned potential PET-OMat, first guess at the structure, which DFT may not use (12 atoms): 12 s on 4 vCPUs (AMD EPYC).", "r²SCAN single point, 11 runs (12 atoms): from 15 s (180 k-points, light settings) to 33 s (180 k-points, spin-polarised, light settings) on 4 vCPUs (AMD EPYC), summing to 5.0 min.", "r²SCAN single point, 2 runs (12 atoms, spin-polarised): 17 s (180 k-points, light settings) and 21 s (480 k-points) on 16 vCPUs (AMD EPYC).", "r²SCAN relaxation, 2 runs (12 atoms, 240 k-points): 12 s (5 steps) and 28 s (spin-polarised, 6 steps) on 16 vCPUs (AMD EPYC).", "r²SCAN single point with band energies (12 atoms, 480 k-points, bands at 223 k-points, spin-polarised): 37 s on 16 vCPUs (AMD EPYC).", "Together these used 51 vCPU-minutes."]}}